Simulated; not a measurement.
{"formula": "BaNi2Ge2", "space_group": "C2/m", "property": "electric field gradients and quadrupole couplings", "method": {"name": "r²SCAN", "program": "our DFT code", "known_error": "In our tests on 74 crystals, 83 quadrupole couplings of various elements lay typically 10% from the measured ones, and within 25% four times in five, though small ones can be far off."}, "notes": ["The gradients are for atoms at rest. Vzz is the tensor's principal value of largest size. A coupling is the size of eQVzz/h, for the isotope's tabulated quadrupole moment Q (Stone, IAEA, INDC(NDS)-0833, 2021).", "The gradient at Ni is less sure than the known error says. In our repeats of gradients over 0.3 × 10²¹ V/m² that passed our other checks, our DFT code's and VASP's sizes differed by over a quarter at 17 of 48 sites of Ni and 12 of 44 of Ir, against 4% of all others."], "caution": "Some of these results are doubtful; see the notes after them.", "values": {"sites": {"Ba": {"Vzz_1e21_V_per_m2": -12.7, "asymmetry": 0.7, "Vzz_axis": "at 28° to its shortest bond (to Ni)", "isotope": "137Ba", "quadrupole_coupling_size_MHz": 72.5, "highest_NQR_line_MHz": 39.1}, "Ni": {"Vzz_1e21_V_per_m2": 3.0, "asymmetry": 0.27, "isotope": "61Ni", "quadrupole_coupling_size_MHz": 11.7, "highest_NQR_line_MHz": 5.94}, "Ge": {"Vzz_1e21_V_per_m2": 10.0, "asymmetry": 0.44, "isotope": "73Ge", "quadrupole_coupling_size_MHz": 47.6, "highest_NQR_line_MHz": 7.81}}}, "structure": {"cell": {"a": 5.531, "b": 6.527, "c": 6.13, "beta": 111.83}, "sites": [["Ba", "2a", 0, 0, 0], ["Ni", "4h", 0, 0.2035, 0.5], ["Ge", "4i", 0.3668, 0, 0.6485]], "relaxed_in": "r²SCAN", "starting_structure": "a calculated one from the Alexandria database"}, "ground_state": {"method": "r²SCAN", "program": "our DFT code", "energy_above_hull_meV_per_atom": 0, "magnetic_order": "none"}, "notes_on_the_results": {"notes": ["At Ni and Ge, a coarser mesh of k-points may change the gradient by up to a quarter, or by 0.04 × 10²¹ V/m² where it is small."]}, "run_times": {"this_property": ["Our DFT code, r²SCAN single point with electric field gradients, 2 runs (5 atoms): 8 s (1,800 k-points) and 26 s (4,200 k-points) on 16 vCPUs."]}}